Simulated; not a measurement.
{"formula": "NH4Ni(HCO2)Cl2", "space_group": "C2/c", "property": "Bader charges", "method": {"name": "r²SCAN+U+rVV10 (U = 2.4 eV on Ni), with Bader's analysis of the density", "program": "our DFT code", "known_error": "In our tests on over 100 crystals, our DFT code's and VASP's mean charges of an element differed by 0.01 e in the median, and by about 0.3 e at most, in perchlorates, where our DFT code's match a calculation with all the electrons."}, "notes": ["Sites are numbered by element in the order of the structure's list, and are given only where an element's atoms differ by 0.05 e or more.", "A Bader charge is not an oxidation state: in a salt it's usually smaller, and in an alloy it also counts how the atoms share the space.", "Our own script averages the atoms' charges, and gives any maximum of the density on a bond between two like atoms of a non-metal or metalloid to those atoms.", "The remaining notes are on the crystal's structure and ground state.", "In our tests on oxides of divalent Mn or Ni, the gap in r²SCAN with a U was mostly too narrow, by up to 1.8 eV.", "r²SCAN+U+rVV10 can choose the wrong magnetic order, or give one to a crystal that really has none."], "caution": "The crystal's structure or ground state is in some doubt; see the notes after the results.", "structure": {"cell": {"a": 7.483, "b": 11.311, "c": 6.734, "beta": 107.79}, "sites": [["N", "4e", 0, 0.3217, 0.25], ["H", "4e", 0, 0.6798, 0.25], ["H", "8f", 0.0171, 0.2688, 0.3805], ["H", "8f", 0.1139, 0.3756, 0.269], ["Ni", "4a", 0, 0, 0], ["C", "4e", 0, 0.7769, 0.25], ["O", "8f", 0.0099, 0.1736, 0.5863], ["Cl", "8f", 0.2328, 0.0431, 0.3285]], "relaxed_in": "r²SCAN+U+rVV10 (U = 2.4 eV on Ni)", "starting_structure": "a calculated one from the Materials Project"}, "values": {"mean_charges_e": {"N": -1.18, "H": 0.42, "Ni": 1.26, "C": 1.69, "O": -1.27, "Cl": -0.67}, "charges_of_unlike_sites_e": {"H1": 0.11, "H2": 0.52, "H3": 0.48}, "mean_basin_volumes_Å3": {"N": 15.9, "H": 3.3, "Ni": 9.6, "C": 6.7, "O": 15.1, "Cl": 28.4}}, "ground_state": {"method": "r²SCAN+U+rVV10", "program": "our DFT code", "energy_above_hull_meV_per_atom": 50, "magnetic_order": "ferromagnetic", "kind_of_order_is_decided_in_this_method": false}, "notes_on_the_results": {"notes": ["The remaining notes are on the crystal's structure and ground state.", "The magnetic order is undecided, since the lowest states are too close to rank with confidence.", "The gap depends on the order: in r²SCAN+U+rVV10 and on the same k-points, another state, with opposed spins and no net moment, has a gap that is 0.24 eV wider."]}, "run_times": {"this_property": ["Our DFT code, r²SCAN+U+rVV10 single point with Bader charges (24 atoms, 160 k-points, spin-polarised): 43 s on 16 vCPUs (AMD EPYC)."]}}